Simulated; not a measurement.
{"formula": "CaSnSe3", "space_group": "R-3", "property": "electric field gradients and quadrupole couplings", "method": {"name": "r²SCAN+rVV10", "program": "dft", "known_error": "In our tests on 74 crystals, 83 quadrupole couplings of various elements lay typically 10% from the measured ones, and within 25% four times in five, though small ones can be far off."}, "notes": ["The gradients are for atoms at rest. Vzz is the tensor's principal value of largest size. A coupling is the size of eQVzz/h, for the isotope's tabulated quadrupole moment Q (Stone, IAEA, INDC(NDS)-0833, 2021).", "Spin–orbit coupling is left out, which can move the gradients at and beside Sn. In our tests it moved some heavy elements' by next to nothing, and Bi's in Bi₂Se₃ by over half.", "The remaining notes are on the crystal's structure and ground state.", "The gap in r²SCAN+rVV10 is typically 20 to 30% too narrow, by our tests."], "values": {"sites": {"Ca": {"Vzz_1e21_V_per_m2": 0.22, "asymmetry": 0.0, "Vzz_axis": "along c", "isotope": "43Ca", "quadrupole_coupling_size_MHz": 0.215, "highest_NQR_line_MHz": 0.046}, "Sn": {"Vzz_1e21_V_per_m2": 0.09, "asymmetry": 0.0}, "Se": {"Vzz_1e21_V_per_m2": -23.4, "asymmetry": 0.66}}}, "structure": {"cell": {"a": 6.995, "c": 19.361}, "sites": [["Ca", "6c", 0, 0, 0.1437], ["Sn", "6c", 0, 0, 0.3416], ["Se", "18f", 0.0166, 0.3792, 0.9201]], "relaxed_in": "r²SCAN+rVV10", "starting_structure": "a calculated one from the Alexandria database"}, "ground_state": {"method": "r²SCAN+rVV10", "program": "dft", "energy_above_hull_meV_per_atom": 110, "magnetic_order": "none"}, "run_times": {"this_property": ["r²SCAN+rVV10 single point with electric field gradients (10 atoms, 162 k-points): 25 s on 4 vCPUs (AMD EPYC)."]}}